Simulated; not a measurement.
{"material": "amorphous Al₇₅B₂₅ oxide", "family": "silicate glasses and oxynitrides", "design": {"base": "Al", "second": "B", "second_percent": 25, "third": null, "third_percent": 0, "fourth": null, "fourth_percent": 0, "nitrogen": 0}, "nominal_atomic_percent": {"Al": 30.0, "B": 10.0, "O": 60.0}, "method": "One cell of this glass, which learned potentials quenched from the melt and DFT then relaxed. One cell's values scatter about the glass's. Springs kept the hot anions from pairing. So fast a quench leaves more disorder than a real glass has, and the composition may really crystallise or unmix. VASP then calculated the cells in r²SCAN+rVV10 at one k-point, without spin. A cell counts as relaxed if no force is over 0.15 eV/Å. A learned potential proposes how the ions follow a strain or a field, and directions in which it slides are pinned. That can leave one cell's modulus a fifth too high. The moduli are Voigt's averages, an upper bound. Neighbours are counted within 1.32 times the cation's usual distance to its three nearest anions, and their means are over the cations. The mean bond length averages each kind of bond's median. The formation energy is from the elements' crystals and molecules, whose runs had their own cutoff and k-meshes, with no correction. The electrons' responses are plain r²SCAN's. The spectrum is of independent electrons on a finer mesh, with the empty bands raised by HSE06's shift. Tauc's line is fitted where α is 30,000 to 200,000 per cm, and no gap is given where it ends well below the cells' lowest transitions. The index is at 633 nm, from ε∞ in a finite field, with that spectrum's dispersion.", "check_against_measurements": {"summary": "Against measurements on dense films and bulk glasses of oxides and oxynitrides, this method's mean error, and its root-mean-square error in a change, were: density 1% low and 5% (45 cases); Young's modulus 18% low and 21% (29 cases); index 1% high and 3% (34 cases); dielectric constant κ 3% low and 37% (76 cases); Tauc gap 13% low and 23% (31 cases, and 1 with no value). Over amorphous materials of all sorts, they were 1% high and 2% for 50 bond lengths, and 1% high and 13% for 53 coordination numbers. No formation energy or thermal conductivity was compared.", "properties": {"density": {"bar": "met", "least_change_taken_as_resolved": "12%"}, "Young's modulus": {"bar": "missed, with an error in a change of 21% (23% among films), against a bar of 11% and 64% for predicting no change", "least_change_taken_as_resolved": "26%"}, "refractive index": {"bar": "missed, with an error in a change of 4.1% among films, against a bar of 3.5% and 19% for predicting no change", "least_change_taken_as_resolved": "7%"}, "dielectric constant κ": {"bar": "missed, with an error in a change of 37% (45% among films), against a bar of 15% and 90% for predicting no change", "least_change_taken_as_resolved": "57%"}, "Tauc gap": {"bar": "missed, with an error in a change of 23%, against a bar of 9% and 39% for predicting no change", "least_change_taken_as_resolved": "26%"}, "mean bond length": {"bar": "missed, with an error in a change of 2.7% among films, against a bar of 2% and 22% for predicting no change", "least_change_taken_as_resolved": "4%"}, "mean coordination number": {"bar": "missed, with an error in a change of 13% (15% among films), against a bar of 10% and 69% for predicting no change", "least_change_taken_as_resolved": "17%"}}}, "atoms_in_the_cell": {"Al": 30, "B": 10, "O": 60}, "density_g_per_cm3": 2.848, "youngs_modulus_gpa": 118.683, "mean_coordination": 4.15, "mean_bond_length_angstrom": 1.72, "formation_energy_ev_per_atom": -3.022, "static_dielectric_constant": 6.871, "refractive_index": 1.631, "tauc_gap_ev": 5.816, "bulk_modulus_gpa": 82.392, "shear_modulus_gpa": 47.1, "electronic_dielectric_constant": 2.624, "hse06_gap_between_levels_at_gamma_ev": 5.536, "failures": [], "structure_from_the_learned_potential": {"cubic_cell_side_angstrom": 10.333, "positions_angstrom": {"Al": [[9.602, 6.034, 6.934], [8.723, 8.922, 7.533], [3.341, 8.825, 9.22], [8.015, 3.587, 2.962], [1.76, 5.888, 0.345], [7.664, 2.446, 8.104], [5.942, 10.198, 7.958], [4.834, 6.749, 0.692], [3.529, 3.692, 6.929], [0.02, 2.474, 2.739], [2.777, 9.185, 3.898], [5.322, 2.529, 9.627], [5.885, 7.305, 8.738], [10.308, 5.684, 3.821], [5.072, 0.486, 3.777], [6.168, 9.783, 0.69], [2.212, 6.526, 5.773], [0.296, 9.787, 5.31], [5.369, 4.064, 2.397], [6.331, 2.896, 5.427], [7.953, 0.274, 2.698], [7.361, 4.822, 10.33], [4.028, 1.458, 1.434], [5.084, 5.779, 6.167], [1.144, 1.887, 5.56], [8.53, 7.857, 4.491], [3.054, 2.915, 3.926], [7.985, 0.74, 5.543], [3.057, 9.58, 6.489], [3.312, 6.111, 3.021]], "B": [[2.472, 3.69, 9.096], [0.499, 3.843, 7.265], [1.411, 7.387, 8.172], [3.702, 8.888, 1.657], [9.997, 0.752, 8.929], [8.817, 6.809, 9.497], [1.206, 1.566, 0.361], [5.858, 6.598, 3.611], [0.024, 7.499, 2.026], [8.98, 8.841, 0.728]], "O": [[8.091, 9.854, 1.05], [1.407, 2.261, 3.763], [5.268, 3.968, 6.325], [6.242, 0.226, 2.425], [6.537, 3.772, 3.903], [2.709, 8.136, 5.479], [1.189, 6.858, 9.364], [2.482, 1.683, 0.751], [9.846, 4.565, 7.809], [2.971, 2.63, 5.662], [8.774, 7.15, 8.103], [4.864, 3.135, 0.945], [6.857, 3.549, 9.252], [0.167, 2.003, 1.124], [8.239, 9.668, 4.14], [9.08, 1.726, 8.734], [8.5, 7.879, 10.266], [8.876, 5.579, 9.972], [9.505, 8.537, 5.969], [4.348, 2.009, 3.179], [7.176, 4.174, 1.588], [0.915, 1.003, 9.46], [0.718, 6.39, 1.683], [4.823, 6.408, 4.527], [7.006, 7.181, 3.908], [4.232, 7.308, 9.308], [1.935, 4.238, 10.149], [5.142, 0.817, 0.122], [5.111, 8.442, 1.26], [3.261, 7.913, 2.771], [0.946, 6.714, 7.011], [1.728, 5.889, 4.194], [6.253, 6.176, 10.083], [1.628, 0.286, 6.265], [3.36, 5.49, 6.607], [7.78, 2.52, 6.346], [1.086, 9.525, 3.824], [2.891, 9.013, 0.527], [0.434, 3.415, 6.005], [6.404, 9.015, 9.217], [7.394, 9.932, 6.889], [3.809, 3.298, 8.737], [6.09, 6.772, 7.129], [2.102, 8.542, 7.982], [3.744, 10.135, 2.433], [9.662, 7.278, 3.201], [6.309, 1.189, 4.905], [4.221, 9.757, 7.84], [5.469, 6.013, 2.371], [3.972, 10.101, 4.963], [3.3, 6.02, 1.171], [1.785, 3.599, 7.859], [10.169, 8.686, 1.362], [6.062, 1.573, 8.2], [9.694, 4.158, 3.138], [9.74, 9.782, 8.587], [8.623, 1.893, 2.991], [3.704, 4.374, 3.236], [9.769, 0.988, 5.445], [9.22, 6.069, 5.238]]}}, "structure_relaxed_by_dft": {"cubic_cell_side_angstrom": 10.306, "positions_angstrom": {"Al": [[9.558, 6.017, 6.902], [8.692, 8.887, 7.526], [3.336, 8.805, 9.198], [7.994, 3.592, 2.966], [1.744, 5.87, 0.356], [7.651, 2.455, 8.076], [5.935, 10.177, 7.935], [4.826, 6.723, 0.689], [3.506, 3.683, 6.922], [0.015, 2.462, 2.731], [2.774, 9.162, 3.891], [5.307, 2.523, 9.591], [5.885, 7.285, 8.711], [10.281, 5.696, 3.767], [5.067, 0.482, 3.769], [6.17, 9.754, 0.681], [2.196, 6.509, 5.762], [0.295, 9.755, 5.292], [5.353, 4.045, 2.389], [6.312, 2.893, 5.42], [7.94, 0.281, 2.684], [7.354, 4.804, 0.001], [4.031, 1.457, 1.427], [5.062, 5.76, 6.149], [1.138, 1.88, 5.546], [8.501, 7.845, 4.482], [3.048, 2.903, 3.915], [7.966, 0.741, 5.525], [3.049, 9.552, 6.479], [3.298, 6.095, 3.018]], "B": [[2.449, 3.673, 9.086], [0.469, 3.826, 7.247], [1.392, 7.364, 8.16], [3.698, 8.867, 1.655], [9.969, 0.739, 8.912], [8.812, 6.778, 9.491], [1.212, 1.535, 0.358], [5.839, 6.579, 3.6], [0.042, 7.526, 2.02], [8.984, 8.841, 0.706]], "O": [[8.081, 9.846, 1.031], [1.404, 2.255, 3.751], [5.246, 3.957, 6.32], [6.23, 0.225, 2.414], [6.512, 3.778, 3.902], [2.697, 8.115, 5.469], [1.161, 6.84, 9.355], [2.489, 1.682, 0.743], [9.773, 4.542, 7.78], [2.96, 2.619, 5.65], [8.745, 7.124, 8.091], [4.851, 3.124, 0.936], [6.841, 3.543, 9.225], [0.162, 1.931, 1.134], [8.216, 9.65, 4.128], [9.059, 1.719, 8.701], [8.497, 7.837, 10.273], [8.874, 5.544, 9.963], [9.481, 8.515, 5.962], [4.353, 2.011, 3.17], [7.157, 4.15, 1.585], [0.93, 0.998, 9.415], [0.721, 6.388, 1.704], [4.79, 6.384, 4.51], [6.978, 7.174, 3.907], [4.23, 7.292, 9.283], [1.91, 4.218, 10.144], [5.143, 0.811, 0.109], [5.111, 8.418, 1.251], [3.266, 7.891, 2.773], [0.93, 6.682, 6.997], [1.721, 5.88, 4.18], [6.245, 6.152, 10.05], [1.622, 0.281, 6.253], [3.344, 5.478, 6.599], [7.769, 2.523, 6.323], [1.083, 9.494, 3.805], [2.88, 8.991, 0.527], [0.42, 3.406, 5.984], [6.407, 8.987, 9.186], [7.377, 9.902, 6.868], [3.791, 3.287, 8.722], [6.079, 6.755, 7.098], [2.094, 8.516, 7.967], [3.739, 10.117, 2.43], [9.623, 7.302, 3.18], [6.293, 1.191, 4.894], [4.216, 9.73, 7.826], [5.465, 5.994, 2.356], [3.969, 10.071, 4.956], [3.289, 6.004, 1.168], [1.763, 3.594, 7.846], [10.183, 8.706, 1.337], [6.045, 1.579, 8.158], [9.68, 4.157, 3.102], [9.685, 9.734, 8.618], [8.593, 1.899, 2.994], [3.692, 4.362, 3.225], [9.747, 0.986, 5.429], [9.194, 6.06, 5.2]]}}, "run_times": ["melt and quench on the learned potential PET-MAD-S 1.6 (with VASP's single points, to correct its pressure), 6 runs (100 atoms): 2,738 to 7,891 s each on 4 vCPUs (AMD EPYC, Intel Xeon).", "r²SCAN+rVV10 relaxation in VASP, 6 runs (100 atoms): 159 to 470 s each on 16 vCPUs (AMD EPYC, Intel Xeon).", "r²SCAN response to a field in VASP, 4 runs (100 atoms): 443 to 861 s each on 16 vCPUs (AMD EPYC, Intel Xeon).", "r²SCAN+rVV10 force constants in VASP, 4 runs (100 atoms): 328 to 614 s each on 16 vCPUs (AMD EPYC, Intel Xeon).", "r²SCAN+rVV10 elastic constants in VASP, 6 runs (100 atoms): 475 to 1,062 s each on 16 vCPUs (AMD EPYC, Intel Xeon).", "HSE06 levels in VASP, 4 runs (100 atoms): 133 to 149 s each on 16 vCPUs (AMD EPYC, Intel Xeon).", "r²SCAN optical spectrum in VASP, 4 runs (100 atoms): 400 to 545 s each on 16 vCPUs (AMD EPYC, Intel Xeon)."]}